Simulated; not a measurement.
{"formula": "Sr2CuSi2O7", "space_group": "P-42_1m", "property": "electronic permittivity and Born charges", "method": {"name": "HSE06 perturbation theory, with the ions held, on the structure from r²SCAN, in its magnetic order", "program": "dft", "known_error": "In our tests of HSE06 on 15 magnetic insulators, beside four in which it gave no value or didn't finish, the electronic permittivity was typically 6% from the measured one, and no crystal's mean error was much over 10%, except in two compounds of Eu, whose values were 20 and 51% too high."}, "notes": ["The indices and the reflectance, at normal incidence, hold well below the gap and above the vibrations, and the polarisability is by Clausius and Mossotti's relation. A single permittivity is a mean over directions, and the single index and the reflectance follow from the mean electronic permittivity. The principal indices are listed lowest first, and the birefringence is their spread.", "Tensors have x along a and y in the plane of a and b, and a Born tensor is that of the atom at its site's listed position, with a row for each direction of the field. An element's sites are numbered in the structure's order.", "The structure's stability wasn't tested in HSE06.", "The remaining notes are on the crystal's structure and ground state.", "r²SCAN can choose the wrong magnetic order, or give one to a crystal that really has none."], "caution": "Some of these results are doubtful; see the notes after them.", "structure": {"cell": {"a": 8.126, "c": 5.048}, "sites": [["Sr", "4e", 0.1662, 0.6662, 0.4919], ["Cu", "2a", 0, 0, 0], ["Si", "4e", 0.3637, 0.8637, 0.0363], ["O", "2c", 0, 0.5, 0.8488], ["O", "4e", 0.3651, 0.8651, 0.7194], ["O", "8f", 0.081, 0.1931, 0.8219]], "relaxed_in": "r²SCAN", "starting_structure": "a calculated one from the Materials Project"}, "values": {"electronic_permittivity": 2.85, "refractive_index": 1.69, "principal_refractive_indices": [1.654, 1.703, 1.703], "birefringence": 0.049, "reflectance_below_the_gap": 0.065, "electronic_polarisability_Å3_per_formula_unit": 15.2, "electronic_permittivity_tensor": [[2.9, 0, 0], [0, 2.9, 0], [0, 0, 2.74]], "born_charges_e": [{"site": "Sr", "mean": 2.48, "tensor": [[2.42, 0.22, -0.05], [0.22, 2.42, -0.05], [-0.09, -0.09, 2.58]]}, {"site": "Cu", "mean": 2.15, "tensor": [[2.51, 0.05, 0], [-0.05, 2.51, 0], [0, 0, 1.44]]}, {"site": "Si", "mean": 3.03, "tensor": [[3.13, -0.06, -0.09], [-0.06, 3.13, -0.09], [0, 0, 2.83]]}, {"site": "O1", "mean": -1.99, "tensor": [[-2.19, 0.78, 0], [0.78, -2.19, 0], [0, 0, -1.58]]}, {"site": "O2", "mean": -1.79, "tensor": [[-1.6, -0.1, -0.01], [-0.1, -1.6, -0.01], [0.01, 0.01, -2.19]]}, {"site": "O3", "mean": -1.9, "tensor": [[-1.64, -0.44, 0.12], [-0.42, -2.47, -0.01], [0.08, 0.02, -1.58]]}]}, "ground_state": {"method": "r²SCAN", "program": "dft", "energy_above_hull_meV_per_atom": 37, "magnetic_order": "antiferromagnetic"}, "notes_on_the_results": {"notes": ["Where the gap without exact exchange is narrow or closed, as it is here, HSE06's electronic permittivity can be far off.", "The remaining notes are on the crystal's structure and ground state.", "Without a U, the gap in r²SCAN of a compound with moments on an open d shell can be several times too narrow."]}, "run_times": {"this_property": ["HSE06 single point (24 atoms, 24 k-points, spin-polarised): 55 s on 16 vCPUs (AMD EPYC).", "HSE06 DFPT permittivity and Born charges with their ground state (24 atoms, 24 k-points, spin-polarised): 16 min on 32 vCPUs (AMD EPYC).", "Together these used 9.0 vCPU-hours."]}}